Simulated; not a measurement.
{"formula": "Hf2Zn3", "space_group": "Cmcm", "property": "Bader charges", "method": {"name": "r²SCAN, with Bader's analysis of the density", "program": "our DFT code", "known_error": "In our tests on over 100 crystals, our DFT code's and VASP's mean charges of an element differed by 0.01 e in the median, and by about 0.3 e at most, in perchlorates, where our DFT code's match a calculation with all the electrons."}, "notes": ["Sites are numbered by element in the order of the structure's list, and are given only where an element's atoms differ by 0.05 e or more.", "A Bader charge is not an oxidation state: in a salt it's usually smaller, and in an alloy it also counts how the atoms share the space.", "Our own script averages the atoms' charges, and gives any maximum of the density on a bond between two like atoms of a non-metal or metalloid to those atoms.", "Electrons between the atoms, as in an electride, count as an atom's unless the density has a maximum there.", "The values leave out spin–orbit coupling."], "structure": {"cell": {"a": 3.201, "b": 25.598, "c": 4.194}, "sites": [["Hf", "4c", 0, 0.0732, 0.25], ["Hf", "4c", 0, 0.7845, 0.25], ["Zn", "4c", 0, 0.3804, 0.25], ["Zn", "4c", 0, 0.4762, 0.25], ["Zn", "4c", 0, 0.6722, 0.25]], "relaxed_in": "r²SCAN", "starting_structure": "a calculated one from the Alexandria database"}, "values": {"mean_charges_e": {"Hf": 1.19, "Zn": -0.79}, "charges_of_unlike_sites_e": {"Hf1": 1.39, "Hf2": 0.99, "Zn1": -0.74, "Zn2": -0.68, "Zn3": -0.95}, "mean_basin_volumes_Å3": {"Hf": 16.6, "Zn": 17.6}}, "ground_state": {"method": "r²SCAN", "program": "our DFT code", "energy_above_hull_meV_per_atom": 22, "magnetic_order": "none"}, "run_times": {"this_property": ["Our DFT code, r²SCAN single point with Bader charges (10 atoms, 540 k-points): 58 s on 4 vCPUs (AMD EPYC)."]}}